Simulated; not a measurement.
{"formula": "CrP3O9", "space_group": "Cc", "property": "electric field gradients and quadrupole couplings", "method": {"name": "r²SCAN+U (U = 1 eV on Cr)", "program": "dft", "known_error": "In our tests on 74 crystals, none a known magnet or with a U, 83 quadrupole couplings lay typically 10% from the measured ones, but small ones can be far off, and in four salts with nearly degenerate d orbitals Fe's Mössbauer splittings were mostly 1.6 to 3 times too large."}, "notes": ["The gradients are for atoms at rest. Vzz is the tensor's principal value of largest size. A coupling is the size of eQVzz/h, for the isotope's tabulated quadrupole moment Q (Stone, IAEA, INDC(NDS)-0833, 2021). A site's number counts its element's sites in the structure's order.", "The gradients are those of the magnetic state, whose order, uneven filling of the orbitals or slight distortion can give a site a gradient or an asymmetry that the structure's symmetry forbids. Where it makes a site's atoms differ, the largest is given. An NQR line leaves out the hyperfine field of that order, which would split it.", "The remaining notes are on the crystal's structure and ground state.", "In our tests on oxides, the gap in r²SCAN with a U missed measured ones by 0.5 eV on average, and was about as often too wide as too narrow.", "r²SCAN+U can choose the wrong magnetic order, or give one to a crystal that really has none."], "caution": "Some of these results are doubtful; see the notes after them.", "structure": {"cell": {"a": 13.064, "b": 6.427, "c": 9.369, "beta": 126.55}, "sites": [["Cr", "4a", 0, 0.239, 0], ["P", "4a", 0.1358, 0.102, 0.8216], ["P", "4a", 0.2429, 0.4499, 0.7365], ["P", "4a", 0.362, 0.0861, 0.6758], ["O", "4a", 0.0269, 0.1155, 0.8329], ["O", "4a", 0.1181, 0.0358, 0.181], ["O", "4a", 0.1518, 0.4074, 0.0893], ["O", "4a", 0.1664, 0.3284, 0.7918], ["O", "4a", 0.265, 0.05, 0.007], ["O", "4a", 0.2779, 0.2827, 0.647], ["O", "4a", 0.3577, 0.4608, 0.4023], ["O", "4a", 0.3962, 0.029, 0.3368], ["O", "4a", 0.4682, 0.1509, 0.6683]], "relaxed_in": "r²SCAN+U (U = 1 eV on Cr)", "starting_structure": "a calculated one from the Materials Project"}, "values": {"sites": {"Cr": {"Vzz_1e21_V_per_m2": 0.31, "asymmetry": 0.36, "isotope": "53Cr", "quadrupole_coupling_size_MHz": 1.13, "highest_NQR_line_MHz": 0.575}, "P1": {"Vzz_1e21_V_per_m2": -6.42, "asymmetry": 0.57}, "P2": {"Vzz_1e21_V_per_m2": -6.53, "asymmetry": 0.88}, "P3": {"Vzz_1e21_V_per_m2": -6.97, "asymmetry": 0.57}, "O1": {"Vzz_1e21_V_per_m2": 9.76, "asymmetry": 0.17, "Vzz_axis": "towards a neighbouring P", "isotope": "17O", "quadrupole_coupling_size_MHz": 6.04, "highest_NQR_line_MHz": 1.8}, "O2": {"Vzz_1e21_V_per_m2": 10.1, "asymmetry": 0.18, "Vzz_axis": "towards a neighbouring P", "isotope": "17O", "quadrupole_coupling_size_MHz": 6.26, "highest_NQR_line_MHz": 1.87}, "O3": {"Vzz_1e21_V_per_m2": 10.3, "asymmetry": 0.33, "Vzz_axis": "towards a neighbouring P", "isotope": "17O", "quadrupole_coupling_size_MHz": 6.35, "highest_NQR_line_MHz": 1.87}, "O4": {"Vzz_1e21_V_per_m2": 14.6, "asymmetry": 0.31, "Vzz_axis": "at 18° to its shortest bond (to P)", "isotope": "17O", "quadrupole_coupling_size_MHz": 9.03, "highest_NQR_line_MHz": 2.66}, "O5": {"Vzz_1e21_V_per_m2": 15.7, "asymmetry": 0.19, "Vzz_axis": "towards a neighbouring P", "isotope": "17O", "quadrupole_coupling_size_MHz": 9.7, "highest_NQR_line_MHz": 2.89}, "O6": {"Vzz_1e21_V_per_m2": 15.0, "asymmetry": 0.21, "Vzz_axis": "at 16° to its shortest bond (to P)", "isotope": "17O", "quadrupole_coupling_size_MHz": 9.29, "highest_NQR_line_MHz": 2.76}, "O7": {"Vzz_1e21_V_per_m2": 10.2, "asymmetry": 0.12, "Vzz_axis": "towards a neighbouring P", "isotope": "17O", "quadrupole_coupling_size_MHz": 6.3, "highest_NQR_line_MHz": 1.88}, "O8": {"Vzz_1e21_V_per_m2": 10.4, "asymmetry": 0.25, "Vzz_axis": "towards a neighbouring P", "isotope": "17O", "quadrupole_coupling_size_MHz": 6.42, "highest_NQR_line_MHz": 1.9}, "O9": {"Vzz_1e21_V_per_m2": 10.3, "asymmetry": 0.17, "Vzz_axis": "towards a neighbouring P", "isotope": "17O", "quadrupole_coupling_size_MHz": 6.35, "highest_NQR_line_MHz": 1.89}}}, "ground_state": {"method": "r²SCAN+U", "program": "dft", "energy_above_hull_meV_per_atom": 9, "magnetic_order": "ferromagnetic", "kind_of_order_is_decided_in_this_method": false}, "notes_on_the_results": {"notes": ["By Löwdin's projections, O4's p orbital along the axis of Vzz holds 1.48 electrons, and the two across it 1.82 each on average; O5's p orbital along the axis of Vzz holds 1.48 electrons, and the two across it 1.83 each on average; O6's p orbital along the axis of Vzz holds 1.48 electrons, and the two across it 1.82 each on average. These counts move charge from anions to cations, so they compare only between sites with like neighbours, and to about 0.03 electron. In our tests such counts followed large changes of a gradient, but not always those of about 10%.", "Where the asymmetry is near 1, Vzz's sign and axis say little.", "The remaining notes are on the crystal's structure and ground state.", "The crystal lies 9 meV per atom above another structure of this formula, a measured one (COD 2106239) in space group P2_1/c.", "The magnetic order is undecided, since the lowest states are too close to rank with confidence.", "The gap depends on the order: in r²SCAN+U and on the same k-points, another state, with opposed spins and no net moment, has a gap that is 0.20 eV wider."]}, "run_times": {"this_property": ["r²SCAN+U single point with electric field gradients (26 atoms, 144 k-points, spin-polarised): 44 s on 16 vCPUs (AMD EPYC).", "r²SCAN+U single point (26 atoms, 144 k-points, spin-polarised): 65 s on 16 vCPUs (AMD EPYC).", "Together these used 29 vCPU-minutes."]}}